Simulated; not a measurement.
{"formula": "Y2Pd3Pt3", "space_group": "Pmmm", "property": "Bader charges", "method": {"name": "r²SCAN, with Bader's analysis of the density", "program": "our DFT code", "known_error": "In our tests on over 100 crystals, our DFT code's and VASP's mean charges of an element differed by 0.01 e in the median, and by about 0.3 e at most, in perchlorates, where our DFT code's match a calculation with all the electrons."}, "notes": ["Sites are numbered by element in the order of the structure's list, and are given only where an element's atoms differ by 0.05 e or more.", "A Bader charge is not an oxidation state: in a salt it's usually smaller, and in an alloy it also counts how the atoms share the space.", "Our own script averages the atoms' charges, and gives any maximum of the density on a bond between two like atoms of a non-metal or metalloid to those atoms.", "Electrons between the atoms, as in an electride, count as an atom's unless the density has a maximum there.", "The values leave out spin–orbit coupling."], "structure": {"cell": {"a": 4.057, "b": 4.086, "c": 8.292}, "sites": [["Y", "2q", 0, 0, 0.2498], ["Pd", "1b", 0.5, 0, 0], ["Pd", "2t", 0.5, 0.5, 0.2491], ["Pt", "1d", 0.5, 0, 0.5], ["Pt", "1e", 0, 0.5, 0], ["Pt", "1g", 0, 0.5, 0.5]], "relaxed_in": "r²SCAN", "starting_structure": "a calculated one from the Alexandria database"}, "values": {"mean_charges_e": {"Y": 1.77, "Pd": -0.41, "Pt": -0.77}, "charges_of_unlike_sites_e": {"Pt1": -0.74, "Pt2": -0.85, "Pt3": -0.72}, "mean_basin_volumes_Å3": {"Y": 12.7, "Pd": 17.3, "Pt": 20.1}}, "ground_state": {"method": "r²SCAN", "program": "our DFT code", "energy_above_hull_meV_per_atom": 0, "magnetic_order": "none"}, "run_times": {"this_property": ["Our DFT code, r²SCAN single point with Bader charges (8 atoms, 648 k-points): 35 s on 4 vCPUs (AMD EPYC)."]}}